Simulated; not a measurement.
{"formula": "BaWO4", "space_group": "I4_1/a", "property": "pair of antisites", "of": {"defect": "Ba and W on each other's sites", "charge": 0}, "method": {"name": "r²SCAN supercell, relaxed in a fixed cell", "program": "dft", "known_error": "It wasn't checked against measurement; in seven tests a larger cell changed it by up to 0.34 eV, and may change it by more where the two atoms aren't neighbours or leave their sites."}, "notes": ["Only the neutral defect was calculated, though in a crystal with a gap a charged one may cost less.", "The values leave out spin–orbit coupling.", "The remaining notes are on the crystal's structure and ground state.", "In a wide-gap oxide of Ti, V, Nb, Ta, Mo or W, the gap in r²SCAN is typically 0 to 15% below the measured edge of absorption, by our tests."], "values": {"energy_to_exchange_two_nearby_atoms_eV": null}, "structure": {"origin_choice": 2, "cell": {"a": 5.644, "c": 12.683}, "sites": [["Ba", "4a", 0, 0.25, 0.125], ["W", "4b", 0, 0.25, 0.625], ["O", "16f", 0.125, 0.0197, 0.7036]], "relaxed_in": "r²SCAN", "starting_structure": "a calculated one from the Materials Project"}, "ground_state": {"method": "r²SCAN", "program": "dft", "energy_above_hull_meV_per_atom": 0, "magnetic_order": "none"}, "notes_on_the_results": {"notes": ["Its energy isn't settled. Of the 11 atoms over 5.2 Å away, it moves 6 by more than the 0.5 Å that is allowed. The largest such move is O's 1.54 Å, so the supercell may be too small for it, or the crystal unstable. In a supercell of 60 atoms that repeats every 10.9 Å, the calculation gave 6.37 eV for the exchange of Ba–W (3.99 Å). A lone swap's energy in this crystal may be very different, so nothing here counts as a value. A learned potential (PET-OMat) finds the crystal itself ready to distort, which may be its own error, so DFT started from the undistorted crystal. Other minima weren't looked for, and one may be lower.", "The remaining notes are on the crystal's structure and ground state.", "The crystal's relaxation began in space group C2/c with 12 atoms in the primitive cell, and ended within 0.03 Å of the higher symmetry of space group I4_1/a."]}, "run_times": {"this_property": ["The learned potential PET-OMat, relaxations of a supercell with an antisite pair (60 atoms, 2 defect positions): 75 s on 16 vCPUs (AMD EPYC).", "r²SCAN relaxation in a fixed cell, 3 runs (60 atoms, 2×2×2 k-mesh): from 83 s (16 steps) to 2.8 min (33 steps) on 16 vCPUs (AMD EPYC), summing to 6.1 min.", "r²SCAN single point, 5 runs (60 atoms): from 23 s (2×2×2 k-mesh, spin-polarised) to 41 s (24 k-points) on 16 vCPUs (AMD EPYC), summing to 2.6 min.", "r²SCAN single point, 2 runs (12 atoms): 5 s (40 k-points) and 15 s (120 k-points) on 4 vCPUs (AMD EPYC).", "Together these used 2.7 vCPU-hours.", "Its runs, timed or not, include those on the perfect crystal."]}}